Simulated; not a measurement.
{"formula": "Ag2TiSnS4", "space_group": "Pmn2_1", "property": "electric field gradients and quadrupole couplings", "method": {"name": "r²SCAN", "program": "dft", "known_error": "In our tests on 74 crystals, 83 quadrupole couplings of various elements lay typically 10% from the measured ones, and within 25% four times in five, though small ones can be far off."}, "notes": ["The gradients are for atoms at rest. Vzz is the tensor's principal value of largest size. A coupling is the size of eQVzz/h, for the isotope's tabulated quadrupole moment Q (Stone, IAEA, INDC(NDS)-0833, 2021). A site's number counts its element's sites in the structure's order.", "Spin–orbit coupling is left out, which can move the gradients at and beside Sn. In our tests it moved some heavy elements' by next to nothing, and Bi's in Bi₂Se₃ by over half.", "The remaining notes are on the crystal's structure and ground state.", "r²SCAN puts Cu's and Ag's filled d levels too high, so such a compound's gap is typically 0.6 to 1.1 eV too narrow, and can close."], "caution": "Some of these results are doubtful; see the notes after them.", "structure": {"cell": {"a": 9.053, "b": 6.612, "c": 6.393}, "sites": [["Ag", "4b", 0.2527, 0.1995, 0], ["Ti", "2a", 0, 0.6622, 0.0112], ["Sn", "2a", 0, 0.2623, 0.4764], ["S", "2a", 0, 0.3382, 0.8866], ["S", "2a", 0, 0.6463, 0.3752], ["S", "4b", 0.2017, 0.8254, 0.8952]], "relaxed_in": "r²SCAN", "starting_structure": "a calculated one from the Alexandria database"}, "values": {"sites": {"Ag": {"Vzz_1e21_V_per_m2": 3.6, "asymmetry": 0.88}, "Ti": {"Vzz_1e21_V_per_m2": 1.43, "asymmetry": 0.09, "Vzz_axis": "at 87° to its shortest bond (to S)", "isotope": "49Ti", "quadrupole_coupling_size_MHz": 8.56, "highest_NQR_line_MHz": 1.83}, "Sn": {"Vzz_1e21_V_per_m2": -6.66, "asymmetry": 0.52}, "S1": {"Vzz_1e21_V_per_m2": -4.66, "asymmetry": 0.62, "isotope": "33S", "quadrupole_coupling_size_MHz": 7.82, "highest_NQR_line_MHz": 4.15}, "S2": {"Vzz_1e21_V_per_m2": 4.55, "asymmetry": 0.96, "isotope": "33S", "quadrupole_coupling_size_MHz": 7.63, "highest_NQR_line_MHz": 4.37}, "S3": {"Vzz_1e21_V_per_m2": -1.54, "asymmetry": 0.42, "isotope": "33S", "quadrupole_coupling_size_MHz": 2.59, "highest_NQR_line_MHz": 1.33}}}, "ground_state": {"method": "r²SCAN", "program": "dft", "energy_above_hull_meV_per_atom": 68, "magnetic_order": "none"}, "notes_on_the_results": {"notes": ["Among the atoms of Ti, Vzz lies along 2 different directions.", "Where the asymmetry is near 1, Vzz's sign and axis say little."]}, "run_times": {"this_property": ["r²SCAN single point with electric field gradients (16 atoms, 96 k-points): 30 s on 4 vCPUs (AMD EPYC)."]}}